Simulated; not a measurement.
{"material": "Two layers of H-MoTe₂, parallel, with added electrons or holes", "series": ["Two layers of H-MoTe₂, parallel: the density of added electrons changes"], "method": "Plane-wave PAW DFT in VASP, for free-standing layers, in r²SCAN+rVV10, rev-vdW-DF2, rev-vdW-DF2 with spin–orbit coupling and LDA at 380 eV and 24×24 k-points. Each method's structures were relaxed with no field or carriers, and their atoms are held, so only the electrons respond. Electrons are added, or for a negative density taken away, with Fermi–Dirac fillings at 300 K and a truncated Coulomb interaction. So their field is the same on both sides, as between two distant, equal gates. A point is null where that field would pull the electrons out into the vacuum. Energies are the electrons' free energies. There is no magnetism, and spin–orbit coupling only where it's named, though it can decide which valleys the carriers fill. VASP's BRMIX warning comes at the first mixing, since the runs start from neutral atoms. With added electrons, the band edge is also sought between the k-points, every 0.02 Å⁻¹ along the lines of symmetry. Each layer's type of structure is assumed, and it may never have been made in that form. The FFT grids are set by hand, so that compared runs share them, and VASP warns wherever one is under its accurate size.", "definitions": "A stacking's letters are its planes' sites from the bottom, with capitals for the anions and a space between layers. Two layers are parallel if the sites run the same way from the first plane of each to its second. In the eclipsed stacking the facing anions lie over each other, and the hollow ones are a third and two thirds of the cell's long diagonal from it. The bridge lies midway between the hollows. The second hollow is the first's mirror image, with the opposite steps. The potential's step is the electrostatic potential in the vacuum above less that below, and so is positive where the dipole points up. With carriers, each side's sloping potential is carried on to the plane midway between the outermost atoms. Each list runs over the stated points.", "known_errors": ["Against measurements, r²SCAN+rVV10's mean absolute error, as a share of their mean, is 38% for the steps of MoS₂'s and WSe₂'s bilayers with up to 5×10¹² carriers/cm² (Deb et al., arXiv:2206.12215; 9 values, mostly too high; 82% in changes between like cases, with 8 of 13 the right way; mark missed). The marks are our own, and were set beforehand. In rev-vdW-DF2 with spin–orbit coupling the error is 52%, with 13 of those changes the right way. Those devices had one gate, where this calculation has two, and their authors warn that the probe underestimates the step under a gate.", "With the atoms held, the lattice's own response is missing."], "added_electrons_1e13_per_cm2": [-3, -1, -0.3, 0, 0.3, 1, 3], "first hollow (AbA BcB)": {"potential's_step_mV": {"r²SCAN+rVV10": [-12.1, -26.6, -41.0, -51.8, -42.1, -30.6, -18.6], "LDA": [-54.5, -64.9, -68.1, -69.4, -65.7, -57.9, -40.0]}, "carriers'_share_on_each_layer_from_the_bottom": {"r²SCAN+rVV10": [[0.42, 0.58], [0.34, 0.66], [0.27, 0.73], null, [0.71, 0.29], [0.64, 0.36], [0.57, 0.43]], "LDA": [[0.45, 0.55], [0.46, 0.54], [0.46, 0.54], null, [0.6, 0.4], [0.6, 0.4], [0.58, 0.42]]}, "Fermi_level_over_the_carriers'_band_edge_meV": {"r²SCAN+rVV10": [-1.0, 28.0, 57.0, null, -54.0, -26.0, 0.0], "LDA": [16.0, 50.0, 82.0, null, -65.0, -32.0, 3.0]}}, "energies_meV_per_cell": {"the bridge over the first hollow (AbA BcB)": {"r²SCAN+rVV10": [18.64, 18.55, 18.45, 18.39, 18.41, 18.41, 18.2], "LDA": [28.67, 27.29, 26.68, 26.4, 26.4, 26.39, 26.1]}}, "r²SCAN+rVV10_structure_of_the_first_hollow": {"cell_A": [[3.0624, -1.7681, 0.0], [3.0624, 1.7681, 0.0], [0.0, 0.0, 25.0]], "fractional_positions": {"Te": "0.0000 0.0000 0.2847; 0.0000 0.0000 0.4286; 0.3333 0.3333 0.5714; 0.3333 0.3333 0.7153", "Mo": "0.3333 0.3333 0.3566; 0.6667 0.6667 0.6434"}}, "run_times": ["r²SCAN+rVV10 relaxation in VASP, 3 runs (3 to 6 atoms): 48 to 363 s each on 8 vCPUs (AMD EPYC, Intel Xeon).", "r²SCAN+rVV10 relaxation in VASP (6 atoms): 381 s on 16 vCPUs (AMD EPYC).", "r²SCAN+rVV10 single point with carriers in VASP, 11 runs (6 atoms): 98 to 249 s each on 32 vCPUs (AMD EPYC, Intel Xeon).", "r²SCAN+rVV10 single point and bands with carriers in VASP, 3 runs (6 atoms): 136 to 257 s each on 32 vCPUs (AMD EPYC, Intel Xeon).", "rev-vdW-DF2 relaxation in VASP, 3 runs (3 to 6 atoms): 74 to 173 s each on 8 vCPUs (AMD EPYC).", "rev-vdW-DF2 single point with carriers in VASP, 4 runs (6 atoms): 73 to 120 s each on 16 vCPUs (AMD EPYC, Intel Xeon).", "rev-vdW-DF2 single point and bands with carriers in VASP, 3 runs (6 atoms): 94 to 180 s each on 16 vCPUs (AMD EPYC, Intel Xeon).", "rev-vdW-DF2 single point with carriers in VASP, 7 runs (6 atoms): 91 to 120 s each on 32 vCPUs (AMD EPYC).", "rev-vdW-DF2 single point with carriers and spin–orbit coupling in VASP, 11 runs (6 atoms): 260 to 1,013 s each on 32 vCPUs (AMD EPYC, Intel Xeon).", "rev-vdW-DF2 single point and bands with carriers and spin–orbit coupling in VASP, 3 runs (6 atoms): 338 to 431 s each on 32 vCPUs (AMD EPYC, Intel Xeon).", "LDA relaxation in VASP, 3 runs (3 to 6 atoms): 40 to 221 s each on 8 vCPUs (AMD EPYC).", "LDA single point with carriers in VASP, 4 runs (6 atoms): 56 to 90 s each on 16 vCPUs (AMD EPYC, Intel Xeon).", "LDA single point and bands with carriers in VASP, 3 runs (6 atoms): 76 to 167 s each on 16 vCPUs (AMD EPYC, Intel Xeon).", "LDA single point with carriers in VASP, 7 runs (6 atoms): 49 to 160 s each on 32 vCPUs (AMD EPYC, Intel Xeon)."]}